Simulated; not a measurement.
{"formula": "CdZnTeSe", "space_group": "I2_12_12_1", "property": "band gap under pressure", "method": {"name": "r²SCAN+rVV10, from cells of slightly less and more volume with the shape and atoms relaxed, at 0 K", "program": "dft", "known_error": "In our tests of r²SCAN on nine mostly stiff crystals without moments, the gap's dE/d ln V was on average 1.0 eV from the measured one and its dE/dP 7 meV per GPa, though a soft crystal's error per GPa can be many times that."}, "notes": ["The slopes leave out spin–orbit coupling, which can change them.", "The remaining notes are on the crystal's structure and ground state.", "Without spin–orbit coupling, a narrow gap in r²SCAN+rVV10 of a compound of Sb, Te, Hg or Tl can be too wide as well as too narrow.", "With spin–orbit coupling a gap in r²SCAN+rVV10 is usually too narrow, so it needn't be nearer the real one than the gap without."], "values": {"gap_slope_with_pressure_meV_per_GPa": 48.9, "gap_slope_with_log_volume_eV": -2.6, "least_direct_gap_slope_with_log_volume_eV": -2.6, "hydrostatic_bulk_modulus_GPa": 53.1}, "structure": {"cell": {"a": 6.113, "b": 6.133, "c": 11.994}, "sites": [["Cd", "4c", 0, 0.25, 0.1165], ["Zn", "4c", 0, 0.25, 0.6147], ["Te", "4a", 0.2758, 0, 0.25], ["Se", "4b", 0.25, 0.527, 0]], "relaxed_in": "r²SCAN+rVV10", "starting_structure": "a calculated one from the Open Quantum Materials Database"}, "ground_state": {"method": "r²SCAN+rVV10", "program": "dft", "energy_above_hull_meV_per_atom": 44, "band_gap_eV": 1.16, "band_gap_with_spin_orbit_eV": 0.95, "magnetic_order": "none"}, "notes_on_the_results": {"notes": ["With 2% less and more volume (steps of 0.02 in ln V), and the shape and atoms relaxed, the pressure changes by +1.11 and −1.01 GPa, which is a bulk modulus of 53.1 GPa. Each 1% of volume changes a by 0.31%, b by 0.30% and c by 0.39%.", "The r²SCAN+rVV10 gap changes by +50 meV when squeezed and by −54 meV when stretched, so dE/d ln V is −2.60 eV and dE/dP is 48.9 meV per GPa.", "The gap stays direct, so the least direct gap has nearly the same slope."]}, "run_times": {"this_property": ["r²SCAN+rVV10 relaxation in a fixed cell, 6 runs (8 atoms, 200 k-points): from 12 s (1 step) to 23 s (4 steps) on 16 vCPUs (AMD EPYC), summing to 1.8 min.", "r²SCAN+rVV10 single point with band energies, 3 runs (8 atoms): from 17 s (48 k-points, bands at 35 k-points) to 20 s (48 k-points, bands at 46 k-points) on 4 vCPUs (AMD EPYC), summing to 56 s.", "Together these used 32 vCPU-minutes."]}}